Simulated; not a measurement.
{"formula": "Na9U3Si4O20F2", "space_group": "P2/m", "property": "orbital make-up of the electronic states", "method": {"name": "r²SCAN+U (U = 1 eV on uranium), with Löwdin's projections of the states", "program": "dft", "known_error": "We haven't tested it with a U on an f shell, and without a U another choice of orbitals often changes a share by 10 to 60% of itself, and typically moves a centre by 0.1 eV, or by 0.3 for an early metal's d and 0.7 for a metal's p."}, "notes": ["The DFT code projects the states on free atoms' orbitals, made orthogonal by Löwdin's method, and our own script averages over energy, so counts and shares are approximate.", "A shell's centre is the mean energy of the middle 80% of its filled states, over all its element's atoms, and its marks are the means around their 10% and 90% points. Its count includes its share of the bonds, so a formally empty shell has one too.", "What a shell has below the lowest energy that is counted, as in the 2s bands of N, O and F, is left out, so its count can be short.", "Energies are from the valence-band top, and states are counted down to −12 eV. A shell may have gaps between its marks, so its centre is a mean and needn't be a level. Weight in a distant band can pull a mark far out, and the centre too.", "The U lowers the filled states of the shell that it acts on and raises the empty ones, so these figures depend on its size.", "In reality the 5f states of U are much changed by spin–orbit coupling and by correlation, which are left out, so their figures are only a rough guide.", "The shares of the highest filled and the lowest empty state are means over any states that are degenerate with them. Those within 0.3 eV can differ, since a flatter band nearby can outweigh that state.", "The rest of the states lies in shells that aren't named, such as most elements' outer s, or in no orbital, as between the atoms. Most metals' empty p shells aren't projected on, so their neighbours' counts and shares take in part of that weight.", "The d shell of U is wide enough to take in part of the neighbours' states, so its weight in the filled states can be too high.", "The remaining notes are on the crystal's structure and ground state.", "The ground state's moments on uranium are the spins alone, without the orbital moments that spin–orbit coupling brings. The real moments on uranium, and their order, may be quite different, or they may vanish.", "The ground state's band edges weren't searched for again with spin–orbit coupling, so its gap with that may be too wide. The ground state's two gaps alone don't show whether spin–orbit coupling has inverted the bands.", "In our tests on UO₂, CeO₂ and CeF₃, the gap in r²SCAN+U was about 1 to 3 eV too narrow (against the measured gaps in Chen and Kaltsoyannis, J. Phys. Chem. C 126, 11426, 2022; Lukens et al., Chemical Science, 2023; and Itoh et al., Journal of Luminescence, 2009).", "With spin–orbit coupling a gap in r²SCAN+U is usually too narrow, unless the bands are inverted, so it needn't be nearer the real one than the gap without.", "r²SCAN+U can choose the wrong magnetic order, or give one to a crystal that really has none."], "caution": "The crystal's structure or ground state is in some doubt; see the notes after the results.", "structure": {"cell": {"a": 5.866, "b": 7.391, "c": 11.81, "beta": 95.09}, "sites": [["Na", "1a", 0, 0, 0], ["Na", "2j", 0.5, 0.248, 0], ["Na", "2k", 0, 0.2727, 0.5], ["Na", "2l", 0.5, 0.274, 0.5], ["Na", "2n", 0.2826, 0.5, 0.721], ["U", "1b", 0, 0.5, 0], ["U", "2m", 0.2877, 0, 0.713], ["Si", "4o", 0.2022, 0.2828, 0.2366], ["O", "2m", 0.2638, 0, 0.5544], ["O", "2m", 0.3153, 0, 0.8706], ["O", "2n", 0.194, 0.5, 0.2597], ["O", "2n", 0.2612, 0.5, 0.9137], ["O", "4o", 0.0115, 0.206, 0.6984], ["O", "4o", 0.1745, 0.2517, 0.1013], ["O", "4o", 0.4481, 0.2158, 0.297], ["F", "2n", 0.2555, 0.5, 0.5334]], "relaxed_in": "r²SCAN+U (U = 1 eV on uranium)", "starting_structure": "a measured one from the Crystallography Open Database"}, "values": {"filled_shells": {"U 6d": {"electrons_per_atom": 1.7, "centre_eV": -5.1, "lower_mark_eV": -6.7, "upper_mark_eV": -3.6}, "U 5f": {"electrons_per_atom": 2.5, "centre_eV": -3.23, "lower_mark_eV": -5.0, "upper_mark_eV": -0.5}, "Si 3p": {"electrons_per_atom": 0.9, "centre_eV": -5.81, "lower_mark_eV": -7.9, "upper_mark_eV": -3.7}, "O 2p": {"electrons_per_atom": 4.9, "centre_eV": -4.12, "lower_mark_eV": -6.6, "upper_mark_eV": -2.5}, "F 2p": {"electrons_per_atom": 5.8, "centre_eV": -4.12, "lower_mark_eV": -4.6, "upper_mark_eV": -3.6}}, "shares_within_0.3_eV_of_the_valence_band_top_percent": {"U 5f": 99, "O 2p": 1}, "shares_within_0.3_eV_of_the_conduction_band_bottom_percent": {"U 5f": 97, "O 2p": 2, "the rest": 1}, "shares_of_the_highest_filled_state_percent": {"U 5f": 99, "O 2p": 1}, "shares_of_the_lowest_empty_state_percent": {"U 5f": 99}, "other_spins_edge_below_the_valence_band_top_eV": 1.48, "other_spins_edge_above_the_conduction_band_bottom_eV": 0.0, "top_and_bottom_have_opposite_spins": false}, "ground_state": {"method": "r²SCAN+U", "program": "dft", "energy_above_hull_meV_per_atom": 0, "magnetic_order": "ferromagnetic", "kind_of_order_is_decided_in_this_method": false}, "notes_on_the_results": {"notes": ["The remaining notes are on the crystal's structure and ground state.", "The crystal's relaxation began in space group P-1 with 38 atoms in the primitive cell, and ended within 0.03 Å of the higher symmetry of space group P2/m.", "The magnetic order is undecided, since the lowest states are too close to rank with confidence.", "The electrons with a U may settle in several states, and this is the lowest that a search found in this cell."]}, "run_times": {"this_property": ["r²SCAN+U single point with density of states (38 atoms, 60 k-points, 400-point k-mesh for the density of states, spin-polarised): 5.5 min on 16 vCPUs (AMD EPYC)."]}}